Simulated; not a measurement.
{"formula": "Sc3Cu4Sn2Si2", "space_group": "Immm", "property": "Bader charges", "method": {"name": "r²SCAN, with Bader's analysis of the density", "program": "our DFT code", "known_error": "In our tests on over 100 crystals, our DFT code's and VASP's mean charges of an element differed by 0.01 e in the median, and by about 0.3 e at most, in perchlorates, where our DFT code's match a calculation with all the electrons."}, "notes": ["Sites are numbered by element in the order of the structure's list, and are given only where an element's atoms differ by 0.05 e or more.", "A Bader charge is not an oxidation state: in a salt it's usually smaller, and in an alloy it also counts how the atoms share the space.", "Our own script averages the atoms' charges, and gives any maximum of the density on a bond between two like atoms of a non-metal or metalloid to those atoms.", "Electrons between the atoms, as in an electride, count as an atom's unless the density has a maximum there.", "The values leave out spin–orbit coupling.", "The remaining notes are on the crystal's structure and ground state.", "r²SCAN puts grey tin, the reference for Sn, about 0.1 eV per atom too far below white tin, the metal (against the real difference in Mehl et al., arXiv:2010.07168). So a metal's formation energy can be about 0.1 eV too high for each Sn atom, as our fit to measured intermetallics also finds, with a wide scatter. That changes its energy above the hull only where elemental Sn is a competing phase."], "values": {"mean_charges_e": {"Sc": 1.53, "Cu": -0.32, "Sn": -1.07, "Si": -0.57}, "charges_of_unlike_sites_e": {"Sc1": 1.48, "Sc2": 1.55}, "mean_basin_volumes_Å3": {"Sc": 11.6, "Cu": 14.4, "Sn": 27.8, "Si": 18.4}}, "structure": {"cell": {"a": 4.045, "b": 6.709, "c": 13.603}, "sites": [["Sc", "2a", 0, 0, 0], ["Sc", "4j", 0.5, 0, 0.3669], ["Cu", "8l", 0, 0.307, 0.3142], ["Sn", "4h", 0, 0.206, 0.5], ["Si", "4i", 0, 0, 0.2162]], "relaxed_in": "r²SCAN", "starting_structure": "a calculated one from the Open Quantum Materials Database"}, "ground_state": {"method": "r²SCAN", "program": "our DFT code", "energy_above_hull_meV_per_atom": 60, "magnetic_order": "none"}, "run_times": {"this_property": ["Our DFT code, r²SCAN single point with Bader charges (11 atoms, 480 k-points): 42 s on 4 vCPUs (AMD EPYC)."]}}